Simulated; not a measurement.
{"formula": "Pt3V2S8", "space_group": "Pbam", "property": "surface energy and band edges", "of": {"face": "(1 1 0)", "termination": "Pt, with S at 0.31 Å, S at 0.55 Å and V at 2.20 Å beneath it as cut"}, "method": {"name": "r²SCAN on a slab, with HSE06 for the band edges that are marked so", "program": "dft", "known_error": "In our tests on ten faces, ionisation energies were on average 0.4 eV off in HSE06 and 0.8 in r²SCAN, and up to 1.1 and 1.7 too low (MgO), and seven faces' affinities 0.3 and 0.4 eV off on average, and up to 0.9 and 1.2; the surface energy is untested."}, "notes": ["The band edges are the crystal's own, and leave out the face's states in the gap.", "The cut isn't flat, but goes round some atoms.", "The cut breaks 3.3 Pt–S (2.44 Å) bonds per nm², for the two new faces together.", "The slab is bare and stoichiometric. A learned potential (PET-OMat) chose its cut and starting positions, from which r²SCAN relaxed it, with its middle held. A reconstruction may have been missed.", "The values leave out spin–orbit coupling."], "caution": "Some of these results are doubtful; see the notes after them.", "values": {"surface_energy_J_per_m2": 0.27, "ionisation_energy_eV": 5.49, "electron_affinity_eV": 5.18, "ionisation_energy_hse06_eV": 5.54, "electron_affinity_hse06_eV": 4.75, "gap_at_face_eV": 0.11, "empty_surface_states_below_conduction_bottom_eV": 0.19, "tensile_surface_stress_averaged_over_directions_N_per_m": 0.1, "outer_atoms_move_out_from_slab_middle_A": {"Pt": -0.11}}, "structure": {"cell": {"a": 10.292, "b": 14.273, "c": 3.407}, "sites": [["Pt", "2a", 0, 0, 0], ["Pt", "4g", 0.1333, 0.2739, 0], ["V", "4h", 0.2033, 0.8736, 0.5], ["S", "4g", 0.0412, 0.8413, 0], ["S", "4g", 0.2252, 0.9925, 0], ["S", "4h", 0.0691, 0.3757, 0.5], ["S", "4h", 0.2383, 0.7112, 0.5]], "relaxed_in": "r²SCAN", "starting_structure": "a guess, made by putting other elements into another crystal's structure, and relaxing or resizing it with learned potentials", "slab": {"atoms": 78, "thickness_A": 25.0, "surface_cell": {"a": 3.41, "b": 17.6, "gamma": 90.0}}}, "ground_state": {"method": "r²SCAN", "program": "dft", "energy_above_hull_meV_per_atom": 50, "magnetic_order": "none"}, "notes_on_the_results": {"notes": ["HSE06 was run on a mesh that is coarse for a slab with no gap, so its band edges are less sure.", "The remaining notes are on the crystal's structure and ground state.", "In r²SCAN, a gap as narrow as this crystal's is often half the real one, or less."]}, "run_times": {"this_property": ["The learned potential PET-OMat, first guess at the structure, which DFT may not use (26 atoms): 8 s on 4 vCPUs (AMD EPYC).", "The learned potential PET-OMat, screening and relaxations of candidate slabs, 4 runs: from 47 s (at most 128 atoms, 1 face) to 5.2 min (at most 128 atoms, 12 faces) on 16 vCPUs, summing to 11 min.", "r²SCAN relaxation in a fixed cell, 7 runs (cell with vacuum): from 30 s (26 atoms, 21 k-points, 5 steps) to 2.6 min (78 atoms, 33 k-points, 4 steps) on 16 vCPUs (Intel Xeon), summing to 9.8 min.", "r²SCAN single point, 10 runs: from 15 s (26 atoms, 81 k-points) to 2.5 min (52 atoms, 64 k-points, cell with vacuum) on 16 vCPUs, summing to 11 min.", "r²SCAN single point, 2 runs (26 atoms, cell with vacuum): 38 s (10 k-points) and 67 s (27 k-points) on 4 vCPUs (Intel Xeon).", "r²SCAN single point with band energies, 3 runs (bands at 23 k-points, cell with vacuum): from 93 s (52 atoms, 27 k-points) to 5.0 min (78 atoms, 18 k-points) on 16 vCPUs (Intel Xeon), summing to 10 min.", "r²SCAN single point with band energies, 2 runs (26 atoms, bands at 1 k-point): 29 s (32 k-points) and 31 s (40 k-points) on 4 vCPUs (Intel Xeon).", "HSE06 single point with band energies (26 atoms, 32 k-points, bands at 1 k-point): 47 s on 32 vCPUs (Intel Xeon).", "HSE06 single point (26 atoms, 32 k-points): 41 s on 32 vCPUs (AMD EPYC).", "HSE06 single point, 3 runs (cell with vacuum): from 1.8 min (26 atoms, 10 k-points) to 9.1 min (52 atoms, 12 k-points) on 16 vCPUs (Intel Xeon), summing to 14 min.", "Together these used 16 vCPU-hours.", "These runs were for 3 cuts of its faces together."]}}